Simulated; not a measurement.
{"formula": "Sr2ErPaS6", "space_group": "P2_1/c", "property": "relaxed structure and formation energy", "method": {"name": "r²SCAN+rVV10", "program": "our DFT code", "known_error": "On compounds of Pa to Cm in our tests, with or without rVV10, it missed over 50 measured formation enthalpies by 0.07 to 0.08 eV per atom and 147 volumes by 2.2% on average. Its competing phases and elements may have used any of our builds. Put on one zero, their energies agreed within 0.13 meV per atom in nine of ten, but about one magnetic run in fifty ended in another state."}, "notes": ["A learned potential took the relaxation's first steps, and DFT finished it. No distortion of lower symmetry was looked for, except any that an order of spins or orbitals brings, so the crystal may be unstable against one.", "The values with spin–orbit coupling rest on a further run, with no atom moved. All the others leave it out. With Pa to Cm we haven't tested the coupling's effect on the formation energy against measurement, and it can differ much between functionals and between programs.", "The hull is built from a list of measured and predicted phases of these elements, in the same method. Most of those were relaxed by a learned potential and then loosely by DFT, which in a few left the potential's cell as it was.", "A label such as S1 counts that element's sites, in the structure's order.", "Our list of phases has no other structure of this formula, so none was compared.", "Few compounds of Pa have been made, so a missing competing phase is likelier than usual.", "Er is calculated as trivalent, with its 4f electrons held in the core, so their moment and levels are left out. Its PAW file is pslibrary's, regenerated with an added f projector that was set by agreement with VASP.", "Holding 4f in the core leaves false steps in formation energy from one lanthanide to the next. The energy above the hull mostly cancels these steps. A frozen 4f shell overstates the lanthanides' contraction. In our r²SCAN tests against measured cells, insulators' volumes were typically 2% too large with Pr or Nd and 1 to 2% too small with Dy to Tm, against 0.5% too large with Y, La or Lu.", "Protactinium has no stable isotope, so this crystal is radioactive.", "In our tests on compounds of Th, Pa and U, spin–orbit coupling's change in the formation energy was up to 0.08 eV per atom more positive in VASP than in our DFT code.", "The gap in r²SCAN+rVV10 is usually too narrow, but the 4f levels that are left out, above all Pr's and Tb's, can really lie inside a wide gap, and make the real one narrower still.", "With spin–orbit coupling a gap in r²SCAN+rVV10 is usually too narrow, so it needn't be nearer the real one than the gap without.", "Its values with spin–orbit coupling are our DFT code's without it, plus the changes that VASP finds in r²SCAN, since our DFT code can't add it with our PAW files that hold 4f electrons in the core."], "values": {"formation_energy_eV_per_atom": -2.264, "energy_above_hull_meV_per_atom": 0, "band_gap_eV": 2.28, "gap_is_direct": true, "least_direct_gap_eV": 2.28, "density_g_per_cm3": 4.97, "volume_Å3_per_atom": 25.57, "magnetic_order_without_4f_moments": "none", "formation_energy_with_spin_orbit_eV_per_atom": -2.252, "band_gap_with_spin_orbit_eV": 2.04, "least_direct_gap_with_spin_orbit_eV": 2.04, "dimensions_of_bonding": 3, "is_polar": false, "nearest_neighbours_Å": {"Pa–S": 2.62, "Er–S": 2.67, "Sr–S": 2.97}, "neighbours": {"Sr": "8 S at 2.97 to 3.57 Å [1 more S at 4.14 Å]", "Er": "6 S (2 at 2.67, 2 at 2.68 and 2 at 2.69 Å) [ErS₆ octahedron]", "Pa": "6 S (2 at 2.62, 2 at 2.63 and 2 at 2.65 Å) [PaS₆ octahedron]", "S1": "1 Pa at 2.63 Å, 1 Er at 2.69 Å and 3 Sr (1 at 3.00, 1 at 3.21 and 1 at 3.51 Å)", "S2": "1 Pa at 2.65 Å, 1 Er at 2.68 Å and 3 Sr (1 at 3.01, 1 at 3.20 and 1 at 3.57 Å)", "S3": "1 Pa at 2.62 Å, 1 Er at 2.67 Å and 2 Sr at 2.97 and 3.00 Å"}, "shortest_distances_of_other_pairs_Å": {"Sr–Er": 3.98, "Sr–Pa": 4.0}, "lowest_mixture_of_other_formulas": [{"formula": "SrEr2S4", "space_group": "Pnma", "share_of_atoms": 0.35, "formation_energy_eV_per_atom": -2.492, "structure_is_from": "the Materials Project"}, {"formula": "Pa2S5", "space_group": "C2/c", "share_of_atoms": 0.35, "formation_energy_eV_per_atom": -1.776, "structure_is_from": "Alexandria"}, {"formula": "SrS", "space_group": "Fm-3m", "share_of_atoms": 0.3, "formation_energy_eV_per_atom": -2.489, "structure_is_from": "the Materials Project"}], "energy_above_that_mixture_meV_per_atom": -24}, "structure": {"cell": {"a": 6.885, "b": 7.39, "c": 12.145, "beta": 124.14}, "sites": [["Sr", "4e", 0.2215, 0.0814, 0.7487], ["Er", "2a", 0, 0, 0], ["Pa", "2d", 0.5, 0, 0.5], ["S", "4e", 0.1324, 0.1912, 0.4419], ["S", "4e", 0.2552, 0.6969, 0.4398], ["S", "4e", 0.3669, 0.0356, 0.2519]], "relaxed_in": "r²SCAN+rVV10", "before_relaxation": {"source": "a calculated one from the Alexandria database", "space_group": "P2_1/c", "cell": {"a": 6.966, "b": 7.429, "c": 12.246, "beta": 124.19}, "sites": [["Sr", "4e", 0.221, 0.079, 0.7479], ["Er", "2a", 0, 0, 0], ["Pa", "2d", 0.5, 0, 0.5], ["S", "4e", 0.1369, 0.1932, 0.442], ["S", "4e", 0.2509, 0.7, 0.4389], ["S", "4e", 0.3661, 0.0359, 0.2525]]}}, "notes_on_the_results": {"notes": ["Through its 8 S, Sr shares faces with 1 Er and 1 Pa, edges with 4 Sr, 2 Er and 2 Pa, and corners with 6 Sr, 1 Er and 1 Pa. Through its 6 S, Er shares faces with 2 Sr, edges with 4 Sr, and corners with 2 Sr and 6 Pa. Through its 6 S, Pa shares faces with 2 Sr, edges with 4 Sr, and corners with 2 Sr and 6 Er.", "The formation energy is relative to fcc Sr (ferromagnetic in r²SCAN+rVV10, unlike the real metal; the moments lower that metal by about 8 meV per Sr atom), hcp Er (taken without spin, though weak 5d moments would lower that metal by about 20 meV per atom in r²SCAN with 4f frozen), tetragonal Pa and orthorhombic S₈.", "No moments survive from a start with parallel spins.", "The band gap is direct, at the zone-boundary point k = (0.5, 0, 0). Here k is in the reciprocal axes of the conventional cell.", "In VASP's r²SCAN, the gap with spin–orbit coupling is 2.05 eV, against 2.28 eV without it. Its band edges weren't searched for again with spin–orbit coupling, so its gap with that may be too wide."]}, "run_times": {"relaxation_and_ground_state": ["The learned potential PET-OMat, first guess at the structure, which DFT may not use (20 atoms): 11 s on 4 vCPUs (Intel Xeon).", "Our DFT code, r²SCAN+rVV10 single point, 2 runs (20 atoms): 19 s (24 k-points, spin-polarised) and 27 s (72 k-points) on 16 vCPUs (Intel Xeon).", "Our DFT code, r²SCAN+rVV10 relaxation (20 atoms, 24 k-points, 5 steps): 21 s on 16 vCPUs (Intel Xeon).", "Our DFT code, r²SCAN+rVV10 single point with band energies, 3 runs (20 atoms, 24 k-points): from 10 s (bands at 54 k-points) to 20 s (bands at 30 k-points) on 16 vCPUs, summing to 49 s."]}}